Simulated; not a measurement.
{"formula": "Li3Ho2BiSe6", "space_group": "C2/m", "property": "relaxed structure and formation energy", "method": {"name": "r²SCAN", "program": "Our DFT code, and our DFT code for spin–orbit coupling", "known_error": "On compounds of trivalent lanthanides with 4f in the core in our tests, it missed measured volumes by 1.5% and five formation enthalpies by 0.1 eV per atom on average. Its competing phases and elements may have used any of our builds. Put on one zero, their energies agreed within 0.13 meV per atom in nine of ten, but about one magnetic run in fifty ended in another state."}, "notes": ["A learned potential took the relaxation's first steps, and DFT finished it. No distortion of lower symmetry was looked for, except any that an order of spins or orbitals brings, so the crystal may be unstable against one.", "The values with spin–orbit coupling rest on a further run, with no atom moved. All the others leave it out. In our tests on four compounds of Pb, formation energies lay 0.12 eV per atom below measured enthalpies on average without the coupling, and 0.03 below with it.", "The hull is built from a list of measured and predicted phases of these elements, in the same method. Most of those were relaxed by a learned potential and then loosely by DFT, which in a few left the potential's cell as it was.", "A label such as Li1 counts that element's sites, in the structure's order.", "Our list of phases has no other structure of this formula, so none was compared.", "Ho is calculated as trivalent, with its 4f electrons held in the core, so their moment and levels are left out. Its PAW file is pslibrary's, regenerated with an added f projector that was set by agreement with VASP.", "Without spin–orbit coupling, the gap in r²SCAN of a compound of Pb, Bi or Po can be far wider than the real one, as it is in PbTe and Bi₂Te₃.", "With spin–orbit coupling a gap in r²SCAN is usually too narrow, so it needn't be nearer the real one than the gap without."], "structure": {"cell": {"a": 7.05, "b": 12.217, "c": 6.926, "beta": 109.86}, "sites": [["Li", "2a", 0, 0, 0], ["Li", "4g", 0, 0.3397, 0], ["Ho", "4h", 0, 0.1673, 0.5], ["Bi", "2d", 0, 0.5, 0.5], ["Se", "4i", 0.2433, 0, 0.7539], ["Se", "8j", 0.2449, 0.1705, 0.2466]], "relaxed_in": "r²SCAN", "before_relaxation": {"source": "a calculated one from the Alexandria database", "space_group": "C2/m", "cell": {"a": 7.082, "b": 12.271, "c": 6.941, "beta": 109.93}, "sites": [["Li", "2a", 0, 0, 0], ["Li", "4g", 0, 0.3401, 0], ["Ho", "4h", 0, 0.1674, 0.5], ["Bi", "2d", 0, 0.5, 0.5], ["Se", "4i", 0.2441, 0, 0.7557], ["Se", "8j", 0.2439, 0.1705, 0.2444]]}}, "values": {"formation_energy_eV_per_atom": -1.574, "energy_above_hull_meV_per_atom": 5, "band_gap_eV": 2.61, "gap_is_direct": false, "least_direct_gap_eV": 2.87, "density_g_per_cm3": 6.12, "volume_Å3_per_atom": 23.38, "magnetic_order_without_4f_moments": "none", "formation_energy_with_spin_orbit_eV_per_atom": -1.546, "band_gap_with_spin_orbit_eV": 2.09, "least_direct_gap_with_spin_orbit_eV": 2.18, "dimensions_of_bonding": 3, "is_polar": false, "nearest_neighbours_Å": {"Li–Se": 2.8, "Ho–Se": 2.85, "Bi–Se": 2.92}, "neighbours": {"Li1": "6 Se (2 at 2.80 and 4 at 2.87 Å) [LiSe₆ octahedron, angles 87 to 93°]", "Li2": "6 Se (2 at 2.81, 2 at 2.86 and 2 at 2.87 Å) [LiSe₆ octahedron, angles 87 to 94°]", "Ho": "6 Se (4 at 2.85 and 2 at 2.86 Å) [HoSe₆ octahedron]", "Bi": "6 Se at 2.92 Å [BiSe₆ octahedron]", "Se1": "3 Li (1 at 2.80 and 2 at 2.81 Å), 2 Ho at 2.86 Å and 1 Bi at 2.92 Å", "Se2": "2 Ho at 2.85 Å, 3 Li (1 at 2.86 and 2 at 2.87 Å) and 1 Bi at 2.92 Å"}, "shortest_distances_of_other_pairs_Å": {"Li–Li": 3.92, "Li–Bi": 3.98}, "lowest_mixture_of_other_formulas": [{"formula": "LiHoSe2", "space_group": "R-3m", "share_of_atoms": 0.667, "formation_energy_eV_per_atom": -1.958, "structure_is_from": "the Materials Project"}, {"formula": "LiBiSe2", "space_group": "R-3m", "share_of_atoms": 0.333, "formation_energy_eV_per_atom": -0.82, "structure_is_by_analogy": true}], "energy_above_that_mixture_meV_per_atom": 5}, "notes_on_the_results": {"notes": ["Through its 6 Se, each Li shares edges with 6 Li, 4 Ho and 2 Bi, and corners with 4 Ho and 2 Bi. Through its 6 Se, Ho shares edges with 6 Li, 3 Ho and 3 Bi, and corners with 6 Li. Through its 6 Se, Bi shares edges with 6 Li and 6 Ho, and corners with 6 Li.", "The formation energy is relative to bcc Li, hcp Ho (with weak ferromagnetic 5d moments in r²SCAN; another order or stacking of that metal may lie slightly lower), rhombohedral Bi and trigonal Se.", "Formation energies here have false steps from one lanthanide to the next. The energy above the hull mostly cancels these steps. These calculations overstate the lanthanides' contraction. In our r²SCAN tests against measured cells, insulators' volumes were typically 2% too large with Pr or Nd and 1 to 2% too small with Dy to Tm, against 0.5% too large with Y, La or Lu.", "No moments survive from a start with parallel spins.", "The band gap is indirect, from a point near k = (0.22, 0.17, 0.19) to the zone-boundary point k = (0, 1, 0). The least direct gap lies at the zone-boundary point k = (0, 1, 0). Here k is in the reciprocal axes of the conventional cell.", "The earlier builds can't add it with PAW files that hold 4f electrons in the core. The two runs' gaps are 2.08 eV with the coupling and 2.60 eV without it, and the gap that is given adds that change to the ground state's own."]}, "run_times": {"relaxation_and_ground_state": ["The learned potential PET-OMat, first guess at the structure, which DFT may not use (12 atoms): 7 s on 4 vCPUs (AMD EPYC).", "Our DFT code, r²SCAN single point, 2 runs (12 atoms): 9 s (36 k-points, spin-polarised) and 13 s (135 k-points) on 4 vCPUs (AMD EPYC).", "Our DFT code, r²SCAN relaxation (12 atoms, 36 k-points, 5 steps): 9 s on 4 vCPUs (AMD EPYC).", "Our DFT code, r²SCAN single point with band energies (12 atoms, 36 k-points, bands at 66 k-points): 9 s on 16 vCPUs (Intel Xeon).", "Our DFT code, r²SCAN single point with band energies (12 atoms, 36 k-points, bands at 20 k-points): 7 s on 4 vCPUs (AMD EPYC).", "Our DFT code, r²SCAN single point with band energies (12 atoms, 3×3×3 k-mesh, bands at 12 k-points): 11 s on 4 vCPUs (Intel Xeon).", "Our DFT code, r²SCAN+SOC single point with band energies (12 atoms, 3×3×3 k-mesh, bands at 12 k-points, with a search for the band edges over many further k-points): 98 s on 4 vCPUs (Intel Xeon).", "Together these used 13 vCPU-minutes."]}}